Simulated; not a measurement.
{"formula": "AgIn2PSe2", "space_group": "I-4m2", "property": "point defect", "of": {"defect": "Cr on In's site"}, "method": {"name": "r²SCAN+rVV10 supercell at one k-point, searched from several starting structures in PBEsol, corrected for its size, and set against HSE06's band edges", "program": "VASP 6.6.1, with our DFT code for the band edges and the permittivity, and pydefect 0.10.1 for the correction", "known_error": "Twenty-nine levels of Ti to Cu, nearly all in tetrahedral semiconductors, were 0.2 eV from measured ones on average, but both in gaps of over 3.5 eV were 0.8 too high; formation energies were 0.5 eV off for Schottky and Frenkel pairs, nearly all in halides, and a like calculation of neutral oxygen vacancies was 0.8 eV off."}, "notes": ["Only the nearest neighbours are listed, so longer bonds may be left out.", "The remaining notes are on the crystal's structure and ground state.", "r²SCAN+rVV10 puts Cu's and Ag's filled d levels too high, so such a compound's gap is typically 0.6 to 1.1 eV too narrow, and can close."], "caution": "Some of these results are doubtful; see the notes after them.", "values": {"host_band_gap_eV": 0.86, "stable_charges": [0], "further_charges_may_be_stable": true, "transition_levels": [], "formation_energy_with_fermi_level_at_valence_band_top_eV": {"0": 1.63, "-1": 2.5, "-2": 4.22}, "formation_energy_with_fermi_level_in_mid_gap_eV": 1.63, "growth_for_these_energies": {"favours_the_defect": "most", "chemical_potentials_from_elements_at_0_K_eV": {"Cr": -1.41, "In": -0.64}, "in_equilibrium_with": ["the phases into which the crystal would decompose, in its place", "elemental Ag", "solid AgP₂ from the Materials Project", "solid InP from the Materials Project", "solid CrP₄ from the Materials Project"]}, "unpaired_electrons": {"0": 3}}, "structure": {"cell": {"a": 4.18, "c": 18.456}, "sites": [["Ag", "2a", 0, 0, 0], ["In", "4e", 0, 0, 0.3289], ["P", "2c", 0, 0.5, 0.25], ["Se", "4f", 0, 0.5, 0.5865]], "relaxed_in": "r²SCAN+rVV10", "starting_structure": "a calculated one, made by putting other elements into a structure from the Materials Project or the Crystallography Open Database and relaxing it with the learned potential PET-OMat"}, "ground_state": {"method": "r²SCAN+rVV10", "program": "our DFT code", "energy_above_hull_meV_per_atom": 16, "magnetic_order": "none"}, "notes_on_the_results": {"notes": ["Charges from +3 to −3 were calculated, in a supercell of 54 atoms whose images lie 12.5 Å apart. There, at one mean-value k-point, away from Γ, VASP relaxed 39 defect structures with PBEsol, and then, with r²SCAN+rVV10, the best at each charge that the defect held. A relaxation stops, often at its first step in the second functional, once it is predicted to gain under 4 meV more in the first or 8 meV in the second, and that gain is counted. One that runs out of steps may have up to 50 meV left. The size correction (after Kumagai and Oba) uses a static permittivity of 10.1 to 11.3 by axis, from our DFT code's perturbation theory with r²SCAN. That functional gives this crystal a direct gap of only 0.37 eV, so the permittivity is a rough one, from a coarse k-mesh that avoids the points of high symmetry.", "Aligned by the mean electrostatic potential, HSE06's valence-band top lies 0.34 eV below r²SCAN+rVV10's, and its conduction-band bottom 0.20 eV above r²SCAN+rVV10's, whose gap is 0.31 eV with the supercell's settings. Unless it is said below, a deep level stays put while those edges move, so its depth changes by that edge's shift.", "The defect is neutral at every Fermi level, with no level in the gap. No positive state was found to be stable in the gap (though the crossing (+1/0) lies only 0.25 eV inside the valence band). No negative state was found to be stable in the gap (though the crossing (0/−1) lies only 0.02 eV inside the conduction band).", "At a charge of 0, with three unpaired electrons and 85% of the atoms' spin on one Cr, it has 2 P at 2.38 Å and 2 Se at 2.43 Å, where In had 2 P at 2.55 Å and 2 Se at 2.61 Å.", "These energies put the crystal 16 meV per atom above its competing phases of other formulas, which is within the functional's error, so it is taken as level with them, which narrows the chemical potentials' range or fixes them.", "Where Cr has a partly filled d or f shell, its levels are less sure, since r²SCAN misplaces such a shell. At a charge of +1 the defect misses being stable only because an empty level with a wide orbital is taken to move with the valence-band top. If that level is really the defect's own, the defect may turn positive in the gap after all.", "These numbers aren't settled, and are only for information. With the Fermi level at the valence-band top, the formation energy came out at 1.87 eV at a charge of +1.", "With the Fermi level at the valence-band top, the formation energy is 3.90 eV at a charge of +3. By these runs that charge is never stable, and in a larger cell the defect may not keep it."]}, "run_times": {"this_property": ["Our DFT code, r²SCAN single point, 2 runs (6 atoms): 8 s (64 k-points) and 12 s (243 k-points) on 4 vCPUs (AMD EPYC).", "Our DFT code, r²SCAN single point with band energies, 4 runs (6 atoms): from 8 s (147 k-points, bands at 4 k-points) to 20 s (144 k-points, bands at 92 k-points) on 4 vCPUs (AMD EPYC), summing to 49 s.", "Our DFT code, HSE06 single point, 2 runs (6 atoms, 147 k-points): 35 to 42 s each on 16 vCPUs (AMD EPYC).", "Our DFT code, r²SCAN DFPT permittivity and Born charges with their ground state (6 atoms, 64 k-points): 3.1 min on 4 vCPUs (AMD EPYC).", "Our DFT code, r²SCAN DFPT Γ-point phonons with their ground state (6 atoms, 64 k-points): 12 min on 4 vCPUs (AMD EPYC).", "pydefect, finite-size charge corrections, 44 runs: 2 to 4 s each on 4 vCPUs, summing to 1.7 min.", "Its runs, timed or not, include those on the perfect crystal, and any on an element, but not those behind its hull of competing phases."]}}